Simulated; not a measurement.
{"formula": "NbCo2", "space_group": "Fd-3m", "property": "relaxed structure and ground state", "method": {"name": "r²SCANh", "program": "dft", "in_general": "The crystal is relaxed with density functional theory in a plane-wave PAW code, using r²SCANh, a hybrid of r²SCAN with a tenth of exact exchange, with spin. DFT starts from a learned potential's guess (PET-MAD or PET-OMat) where that lies near the starting structure, and from the starting structure too where the guess goes far. A few collinear magnetic orders are tried wherever a moment survives, and the relaxation keeps the starting symmetry unless such an order lowers it. All this is at 0 K, for perfectly ordered crystals, without zero-point energy, spin–orbit coupling, a Hubbard U or long-range dispersion forces. Here r²SCAN relaxes each crystal first and searches its magnetic orders. r²SCANh then relaxes it again on a coarser k-mesh, and its energy is corrected to the usual mesh by the change that r²SCAN shows between the two. That leaves an error of about 2 meV per atom in an insulator, and up to 20 in a metal. Where both functionals give a crystal no moments and a gap of over 0.15 eV, and r²SCAN shows that the coarser mesh displaces its structure, that is corrected in the same way.", "caveats": ["In a magnetic alloy or element, r²SCANh has several states of the d orbitals, and one of lower symmetry may lie below this one. In our tests in HSE06 one did in four of eight such metals, by 0.04 to 0.21 eV per atom. Opposed spins can themselves lower the symmetry and reach such a state, so the difference between the two orders may be off by as much.", "The hcp Co that was compared keeps the crystal's symmetry. In our tests in HSE06, a state of its d orbitals with lower symmetry lay up to 0.11 eV per atom below that, though still above fcc Co."]}, "notes": ["In a magnetic alloy or element, r²SCANh has several states of the d orbitals, and one of lower symmetry may lie below this one. In our tests in HSE06 one did in four of eight such metals, by 0.04 to 0.21 eV per atom. Opposed spins can themselves lower the symmetry and reach such a state, so the difference between the two orders may be off by as much.", "r²SCANh began from r²SCAN's result, and ran on a coarser k-mesh. Its energy is corrected to the usual mesh by the change that r²SCAN shows between the two, which in a metal leaves it uncertain by 5 to 20 meV per atom.", "The hcp Co that was compared keeps the crystal's symmetry. In our tests in HSE06, a state of its d orbitals with lower symmetry lay up to 0.11 eV per atom below that, though still above fcc Co."], "values": {"volume_Å3_per_atom": 13.07, "density_g_per_cm3": 8.93, "formation_energy_eV_per_atom": -0.005, "band_gap_eV": 0.0, "magnetic_order": "ferromagnetic", "net_spin_moment_μB_per_formula_unit": 3.44, "largest_atomic_spin_moment_μB": 1.76}, "structure": {"origin_choice": 2, "cell": {"a": 6.794}, "sites": [["Nb", "8a", 0.125, 0.125, 0.125], ["Co", "16d", 0.5, 0.5, 0.5]], "relaxed_in": "r²SCANh", "starting_structure": "a measured one from the Crystallography Open Database", "before_relaxation": {"space_group": "Fd-3m", "origin_choice": 2, "cell": {"a": 6.774}, "sites": [["Nb", "8a", 0.125, 0.125, 0.125], ["Co", "16d", 0.5, 0.5, 0.5]]}}, "measured": ["Measured at an unlisted temperature: a = 6.774 Å (Pargeter and Hume-Rothery, Journal of the Less-Common Metals 12, 366, 1967; COD 1525052). The relaxed volume is 0.9% larger."], "notes_on_the_results": {"notes": ["Relaxed NbCo₂: space group Fd-3m, 6 atoms in the primitive cell, 13.07 Å³ per atom, 8.93 g/cm³", "Neighbours: Nb has 12 Co at 2.82 Å and 4 Nb at 2.94 Å. Co has 6 Co at 2.40 Å and 6 Nb at 2.82 Å [icosahedron].", "Formation energy: −0.005 eV per atom, from bcc Nb (space group Im-3m) and ferromagnetic fcc Co (space group Fm-3m; r²SCANh puts this form 136 meV per atom lower than hcp Co).", "Magnetism: undecided, since r²SCANh can't rank its best parallel and opposed orders. The results here are for the one that is ferromagnetic, with a net moment of 3.44 μB per formula unit (μ₀M = 1.024 T). The moments within atomic spheres, whose radii are about 0.4 of each atom's shortest bond and so grow with it, are Nb 0.24, Co 1.76 μB. r²SCAN searched the magnetic orders from six collinear starts, and its best with opposed spins was then relaxed in r²SCANh too. In r²SCANh that lies 24 meV per Co above parallel spins, give or take 30 on these k-meshes, which is too little to rank them. In r²SCAN itself, the best order with opposed spins lies 67 meV per Co above parallel spins.", "r²SCAN had relaxed the crystal to 12.97 Å³ per atom.", "Band gap (r²SCANh): none, so it is a metal."]}, "run_times": {"this_calculation": ["r²SCAN single point, 15 runs: from 3 s (6 atoms, 432 k-points, light settings) to 37 s (12 atoms, 784 k-points, spin-polarised) on 4 vCPUs, summing to 3.5 min.", "r²SCAN relaxation, 2 runs (spin-polarised): 6 s (6 atoms, 8×8×8 k-mesh, 5 steps) and 75 s (12 atoms, 256 k-points, 7 steps) on 4 vCPUs.", "r²SCAN relaxation (6 atoms, 8×8×8 k-mesh, spin-polarised, 8 steps): 12 s on 16 vCPUs (AMD EPYC).", "r²SCANh single point, 6 runs (6 atoms, 6×6×6 k-mesh, spin-polarised): 37 s to 2.4 min each on 16 vCPUs, summing to 9.1 min.", "r²SCANh relaxation, 2 runs (6 atoms, 6×6×6 k-mesh, spin-polarised): 2.0 min (3 steps) and 5.3 min (5 steps) on 16 vCPUs (AMD EPYC).", "Together these used 4.8 vCPU-hours."]}}